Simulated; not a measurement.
{"property": "migration barrier of a dopant or an impurity", "host": "BeO", "host_structure": "wurtzite", "guest": "Cu", "defect": "interstitial Cu", "charge": 0, "unpaired_electrons": 1, "choice_of_charge": "A rough first look in r²SCAN tried the charges +2, +1 and 0. This one was taken as the lowest of those over part of the gap. It needn't be the stable one at a given Fermi level.", "definition": "The highest point of the lowest path that was found on which the guest can travel without end in at least one direction, counted from the defect's lowest form (a form is a relaxed local minimum), at a fixed charge and spin. As for diffusion in equilibrium, the path needn't pass through that form, though a guest that starts there has to get out of it first. The guest may take a host atom's site while that atom stays beside it (within 3.3 Å for the lowest form, unless the path has a lower one, and about 4.6 Å on the way, or 0.3 Å more in the larger cell). It leaves out the energy to form the defect, and any trapping at others.", "method": "Plane-wave PAW DFT in our DFT code, on the host's r²SCAN lattice, with the supercell fixed and all atoms free. Forms were relaxed from many starts and joined by climbing-image elastic bands, in r²SCAN at 420 eV, in 144 sites with one mean-value k-point. The search then went on from its low forms and hops in 432 sites with the Γ point. In all it took 130 relaxations and 125 bands in r²SCAN. r²SCAN's barrier is from single points on the deciding structures, at 520 eV with one mean-value k-point. HSE06's adds to each of those the change from r²SCAN to HSE06 in the 144-site cell, where both relaxed the forms and the bands. HSE06 had no search of its own. The number of unpaired electrons was held, and a path on which it changes could be lower. There is no zero-point, thermal, spin–orbit or added dispersion term.", "known_errors": "Against measured barriers of interstitials, r²SCAN missed 13 in covalent semiconductors, mostly silicon, by 0.11 eV on average (at worst 0.75 too low); 5 of H, Li and He in TiO₂, SnO₂ and In₂O₃ by 0.42 eV on average (at worst 1.15 too low); and 10 loosely measured ones, most in nitrides, by 0.43 eV on average (at worst 1.15 too low). HSE06 did about as well. None was of a halogen or in HfO₂, ZrO₂ or Al₂O₃, and a measured barrier can include trapping or be along a harder direction. The search can miss a lower form or path. A second one, with other random starts and twice the effort, moved 3 of 97 barriers by over 0.1 eV. VASP, on the same structures, came within 0.02 eV of 18 r²SCAN barriers of closed-shell defects in hosts with a gap, on average, and 0.11 at worst.", "migration_barrier_eV": {"r2SCAN": 0.68, "HSE06": 0.76}, "r2SCAN_barrier_is_for_travel": "within the (0 0 1) plane", "directions": {"about": "These are r²SCAN's as relaxed, and those by extent count from form A. Directions and planes are in the conventional cell, and stand for their equivalents, which together may span more dimensions than one path does. All but the lowest had a lighter search, and so are upper bounds.", "r2SCAN_barriers_by_extent_of_travel_eV": {"within the (0 0 1) plane": 0.68, "in all three dimensions": 1.24}, "if_it_never_rests_on_a_host_site": {"r2SCAN_barrier_eV": 0.37, "from_a_form_whose_r2SCAN_energy_is_eV": 0.31, "which_is": "Cu 0.8 Å from a site of Be, with a displaced Be atom 1.9 Å from it. Nearest to the guest are 2 O at 1.81 to 1.89 Å, 1 Be at 1.86 Å and 1 Be at 2.18 Å."}}, "path": {"about": "Structures and energies here are r²SCAN's as relaxed, before the final single points, and energies count from form A. A letter stands for all of a form's copies by symmetry, and a hop may be taken either way. Up to five of the lowest forms are listed, with those on the path. Other atoms than those named may lie well off their sites.", "forms": {"A": {"r2SCAN_energy_eV": 0.0, "is": "Cu on a site of Be, with a displaced Be atom 2.0 Å from it. Nearest to the guest are 3 O at 1.90 to 1.97 Å, 1 Be at 2.00 Å and 1 O at 2.21 Å."}, "B": {"r2SCAN_energy_eV": 0.11, "is": "Cu 0.4 Å from a site of Be, with a displaced Be atom 2.1 Å from it. Nearest to the guest are 2 O at 1.82 to 1.83 Å, 1 Be at 2.10 Å and 2 O at 2.11 Å."}, "C": {"r2SCAN_energy_eV": 0.31, "is": "Cu 0.8 Å from a site of Be, with a displaced Be atom 1.9 Å from it. Nearest to the guest are 2 O at 1.81 to 1.89 Å, 1 Be at 1.86 Å and 1 Be at 2.18 Å."}, "D": {"r2SCAN_energy_eV": 0.34, "is": "Cu 0.7 Å from a site of Be, with a displaced Be atom 1.9 Å from it. Nearest to the guest are 2 O at 1.81 to 1.84 Å and 1 Be at 1.95 Å."}, "E": {"r2SCAN_energy_eV": 0.4, "is": "Cu 0.6 Å from a site of Be, with a displaced Be atom 1.9 Å from it. Nearest to the guest are 2 O at 1.82 to 1.85 Å and 1 Be at 1.92 Å."}, "F": {"r2SCAN_energy_eV": 0.61, "is": "Cu between the sites. Nearest to the guest are 2 O at 1.87 to 1.88 Å, 3 Be at 1.98 to 2.00 Å, 2 O at 2.15 to 2.24 Å and 1 Be at 2.27 Å."}}, "hops": [{"hop": 1, "between": ["E", "B"], "largest_moves": "Be by 0.4 Å", "r2SCAN_energies_along_it_eV": [0.4, 0.44, 0.58, 0.22, 0.11]}, {"hop": 2, "between": ["C", "E"], "largest_moves": "Be by 0.9 Å", "r2SCAN_energies_along_it_eV": [0.31, 0.4, 0.49, 0.45, 0.4]}, {"hop": 3, "between": ["C", "F"], "largest_moves": "Cu by 1.1 Å", "r2SCAN_energies_along_it_eV": [0.31, 0.41, 0.62, 0.68, 0.61], "is_the_highest": true}, {"hop": 4, "between": ["C", "C"], "largest_moves": "Cu by 1.0 Å and Be by 0.9 Å", "r2SCAN_energies_along_it_eV": [0.31, 0.45, 0.62, 0.44, 0.31]}], "a_sequence_of_hops_that_repeats": [1, 2, 3, 3, 4, 2, 1], "at_the_highest_saddle": "Nearest to the guest are 4 O at 1.82 to 2.20 Å and 5 Be at 1.93 to 2.21 Å.", "r2SCAN_top_of_the_lowest_path_found_that_passes_through_A_as_relaxed_eV": 0.83}, "r2SCAN_as_relaxed_by_sites_in_the_supercell_eV": {"144": 0.63, "432": 0.68, "144, for the larger cell's form and saddle": 0.63}, "structures": {"about": "The cells are the host's r²SCAN ones. The atoms are those within 4.5 Å of the guest, in Å from it, as r²SCAN relaxed them. The saddle needn't lie beside the lowest form.", "space_group": "P6_3mc (186)", "conventional_cell_ang": [[2.69, 0.0, 0.0], [-1.345, 2.33, 0.0], [0.0, 0.0, 4.37]], "supercell_ang": [[0.0, 13.979, 0.0], [-12.106, 6.99, 0.0], [0.0, 0.0, 17.479]], "lowest_form": ["Cu 0.00 0.00 0.00", "O 1.60 0.92 -0.46", "O 0.12 -1.88 -0.57", "O -1.57 1.05 -0.57", "Be -1.22 -0.70 1.42", "O -0.02 -0.01 2.21", "O 0.05 0.03 -2.58", "Be -1.28 -2.29 -0.02", "Be -2.63 0.04 -0.01", "Be 1.43 0.82 -2.05", "Be 0.07 -1.58 -2.11", "Be -1.34 0.86 -2.11", "Be 1.42 -2.36 0.13", "Be -1.34 2.41 0.13", "Be 2.76 0.04 0.15", "Be 1.41 2.37 0.15", "Be 1.40 0.81 2.41", "Be 0.18 -1.60 2.56", "Be -1.30 0.96 2.56", "O -2.71 -1.56 -0.46", "O 2.75 -1.54 -0.38", "O 0.04 3.15 -0.38", "O -1.30 -2.24 1.91", "O -2.59 -0.01 1.91", "O 2.72 0.02 1.83", "O 1.38 2.34 1.83", "O 1.41 -2.32 1.84", "O -1.31 2.38 1.84", "Be -2.67 -1.54 -2.10", "O -1.32 -2.32 -2.61", "O -2.67 0.02 -2.61", "Be 2.75 -1.53 -2.04", "Be 0.05 3.15 -2.04", "O 2.76 0.02 -2.58", "O 1.39 2.38 -2.58", "O 1.44 -2.33 -2.62", "O -1.30 2.41 -2.62", "Be 2.76 -1.53 2.36", "Be 0.05 3.15 2.36", "Be -2.76 -1.59 2.49", "O -1.33 -3.89 -0.37", "O -4.04 0.79 -0.37", "O 1.44 -3.93 -0.36", "O -2.68 3.21 -0.36", "Be 0.05 0.03 -4.22", "O 4.13 0.80 -0.36", "O 2.76 3.17 -0.36", "O 1.41 0.82 4.06", "O 0.07 -1.58 4.14", "O -1.33 0.85 4.14"], "highest_saddle": ["Cu 0.00 0.00 0.00", "O 0.94 0.76 1.36", "Be 0.84 0.76 -1.57", "O -0.50 -1.66 0.95", "Be 0.95 -0.93 1.54", "Be -0.52 -1.60 -1.21", "O -1.88 0.73 0.78", "Be -0.49 1.57 1.44", "O 0.94 -0.97 -1.74", "Be -1.85 0.71 -0.99", "O -0.58 1.62 -1.67", "Be -1.87 -0.86 1.35", "O -1.92 -0.86 -1.58", "O 2.20 -1.62 0.75", "Be 2.21 -1.63 -0.95", "Be 2.27 1.54 1.39", "O 2.23 1.52 -1.55", "O -0.49 3.04 0.74", "Be -0.51 3.06 -0.94", "O 0.88 -0.91 3.10", "O -0.56 1.54 3.05", "Be -0.50 -3.20 1.31", "Be 0.88 -0.91 -3.30", "O -0.51 -3.17 -1.48", "O -1.86 -0.83 2.98", "Be 0.87 0.74 3.43", "O -3.19 -1.61 0.73", "Be -0.57 1.56 -3.26", "O 3.55 0.72 0.74", "Be 3.53 0.72 -0.92", "Be -3.21 -1.62 -0.93", "Be -3.21 1.50 1.29", "Be -1.89 -0.84 -3.20", "O -3.20 1.49 -1.47", "O 0.85 0.73 -3.66", "O 2.21 3.05 0.74", "Be 3.55 -0.83 1.28", "Be 2.19 3.05 -0.92", "Be -0.51 -1.65 3.52", "O 3.54 -0.84 -1.47", "Be -1.87 0.73 3.51", "Be 2.20 -3.18 1.28", "O -0.52 -1.63 -3.71", "O 0.85 -3.95 0.74", "Be 0.86 3.82 1.28", "O 2.30 1.55 3.05", "Be 0.85 -3.94 -0.92", "O 2.21 -3.19 -1.46", "O 0.85 3.83 -1.47", "Be 2.26 1.53 -3.19", "O -1.88 0.72 -3.72", "O -0.50 -3.21 2.97", "O -1.84 -3.95 0.74", "Be -1.84 3.83 1.27", "Be -1.85 -3.94 -0.92", "O -3.19 3.05 0.73", "Be 2.23 -1.65 3.54"]}, "warnings_in_any_run_including_those_set_aside": {"cutoff_below_recommended": "The cutoff of 420 eV is below the recommended 500 eV.", "lost_moment": "An atom or the cell lost its initial magnetic moment.", "changed_spin": "The magnetic moment of an atom or the cell changed by 0.0 Bohr magnetons between two SCF runs.", "neb_electronic_states": "The barrier may be based on energies from two different electronic states.", "barrier_in_doubt": "The path is highest at an end point, so it has no barrier, to the accuracy of force_tolerance.", "neb_end_point": "The last end point is at least 0.004 eV higher than another geometry on the same side of the energy maximum, so the barrier from this end point is underestimated."}, "run_times": ["a first look at one charge, with several r²SCAN relaxations side by side, in our DFT code (145 atoms): 441 s on 16 vCPUs (AMD EPYC).", "a stretch of the search, which is many r²SCAN relaxations and elastic bands, in our DFT code, 7 runs (145 to 433 atoms): 1,896 to 6,668 s each on 16 vCPUs (AMD EPYC).", "r²SCAN single point, in our DFT code, 2 runs (145 atoms): 30 to 45 s each on 16 vCPUs (AMD EPYC).", "r²SCAN single point, at the higher cutoff and on the finer mesh, in our DFT code, 5 runs (433 atoms): 146 to 183 s each on 16 vCPUs (AMD EPYC).", "relaxations in r²SCAN and then in HSE06, in our DFT code, 2 runs (145 atoms): 175 to 182 s each on 16 vCPUs (AMD EPYC).", "elastic bands in r²SCAN and then in HSE06, with their ends' relaxations, in our DFT code, 3 runs (145 atoms): 812 to 937 s each on 16 vCPUs (AMD EPYC).", "HSE06 single point, in our DFT code (145 atoms): 95 s on 16 vCPUs (AMD EPYC)."]}